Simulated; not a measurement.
{"formula": "CsGaF4", "space_group": "P4/mmm", "property": "band gap", "method": {"name": "HSE06, without phonons or spin–orbit coupling, but for the values that name the coupling", "program": "dft"}, "values": {"band_gap_eV": 7.83, "gap_type": "indirect", "valence_top_at": "A", "conduction_bottom_at": "Γ", "least_direct_gap_eV": 8.23, "least_direct_gap_at": "Γ", "band_gap_with_spin_orbit_eV": 7.8}, "structure": {"cell": {"a": 3.88, "c": 6.453}, "sites": [["Cs", "1a", 0, 0, 0], ["Ga", "1d", 0.5, 0.5, 0.5], ["F", "2e", 0, 0.5, 0.5], ["F", "2h", 0.5, 0.5, 0.217]], "relaxed_in": "r²SCAN", "starting_structure": "a calculated one, made by putting other elements into a structure from the Materials Project or the Crystallography Open Database and relaxing it with the learned potential PET-OMat"}, "ground_state": {"method": "r²SCAN", "program": "dft", "energy_above_hull_meV_per_atom": 0, "band_gap_eV": 6.43, "magnetic_order": "none"}, "notes_on_the_results": {"notes": ["The gap with spin–orbit coupling is HSE06's, less the 0.03 eV that the coupling takes from the gap in r²SCAN on this structure."], "on_the_method": {"known_error": "In our tests on 19 halides to which it gave over 6 eV, HSE06 was 2 eV narrower than the measured gap on average."}}, "run_times": {"this_property": ["HSE06 single point with band energies (6 atoms, 75 k-points, bands at 4 k-points): 8 s on 16 vCPUs (AMD EPYC).", "r²SCAN+SOC single point with band energies (6 atoms, 100 k-points, with a search for the band edges over many further k-points): 8 s on 16 vCPUs (Intel Xeon).", "Together these used 4.3 vCPU-minutes.", "Of these, the runs added for a study of the band edges with spin–orbit coupling (methods run: r²SCAN+SOC) used 2.1 vCPU-minutes.", "A calculation may also rest on runs that weren't added for it."]}}